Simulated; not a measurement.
{"formula": "C32H36N2", "space_group": "P-1", "property": "band gap under pressure", "method": {"name": "r²SCAN+rVV10, from cells of slightly less and more volume with the shape and atoms relaxed, at 0 K", "program": "dft", "known_error": "In our tests of r²SCAN on nine mostly stiff crystals without moments, the gap's dE/d ln V was on average 1.0 eV from the measured one and its dE/dP 7 meV per GPa, though a soft crystal's error per GPa can be many times that."}, "notes": ["Its molecules, chains or layers are only weakly bound to one another, so the modulus, and any slope per GPa, is rough."], "caution": "Some of these results are doubtful; see the notes after them.", "structure": {"cell": {"a": 6.036, "b": 8.446, "c": 12.295, "alpha": 83.54, "beta": 79.79, "gamma": 72.39}, "sites": [["C", "2i", 0.0081, 0.0391, 0.3857], ["C", "2i", 0.0139, 0.7761, 0.9516], ["C", "2i", 0.1255, 0.0676, 0.5605], ["C", "2i", 0.1312, 0.1027, 0.4463], ["C", "2i", 0.2123, 0.8056, 0.7568], ["C", "2i", 0.213, 0.1105, 0.0854], ["C", "2i", 0.212, 0.1213, 0.2083], ["C", "2i", 0.2269, 0.8121, 0.8781], ["C", "2i", 0.2319, 0.1463, 0.627], ["C", "2i", 0.2333, 0.5451, 0.3137], ["C", "2i", 0.2962, 0.5545, 0.1993], ["C", "2i", 0.3422, 0.6108, 0.3804], ["C", "2i", 0.3881, 0.2335, 0.5925], ["C", "2i", 0.4167, 0.3086, 0.7809], ["C", "2i", 0.4739, 0.6262, 0.1527], ["C", "2i", 0.4838, 0.3117, 0.6652], ["H", "2i", 0.0223, 0.6455, 0.9454], ["H", "2i", 0.018, 0.7908, 0.0384], ["H", "2i", 0.0947, 0.49, 0.3511], ["H", "2i", 0.1694, 0.1334, 0.715], ["H", "2i", 0.2237, 0.6776, 0.7391], ["H", "2i", 0.2116, 0.2479, 0.2234], ["H", "2i", 0.2277, 0.1874, 0.4049], ["H", "2i", 0.2311, -0.019, 0.0716], ["H", "2i", 0.2082, 0.5063, 0.1468], ["H", "2i", 0.2337, 0.9365, 0.8917], ["H", "2i", 0.2882, 0.6071, 0.4695], ["H", "2i", 0.2796, 0.253, 0.8194], ["H", "2i", 0.359, 0.839, 0.7039], ["H", "2i", 0.3664, 0.1416, 0.0372], ["H", "2i", 0.3699, 0.0339, 0.2351], ["H", "2i", 0.39, 0.7228, 0.8979], ["H", "2i", 0.458, 0.2443, 0.505], ["H", "2i", 0.4727, 0.3687, 0.9364], ["N", "2i", 0.0083, 0.0782, 0.2712]], "relaxed_in": "r²SCAN+rVV10", "starting_structure": "a measured one from the Crystallography Open Database"}, "values": {"gap_slope_with_pressure_meV_per_GPa": -68.8, "gap_slope_with_log_volume_eV": 0.74, "least_direct_gap_slope_with_log_volume_eV": 0.02, "hydrostatic_bulk_modulus_GPa": 10.8}, "ground_state": {"method": "r²SCAN+rVV10", "program": "dft", "energy_above_hull_meV_per_atom": 137, "band_gap_eV": 1.55, "magnetic_order": "none"}, "notes_on_the_results": {"notes": ["With 2% less and more volume (steps of 0.02 in ln V), and the shape and atoms relaxed, the pressure changes by +0.24 and −0.19 GPa, which is a bulk modulus of 10.8 GPa. Each 1% of volume changes a by 0.45%, b by 0.29% and c by 0.18%, and the angles too.", "The r²SCAN+rVV10 gap changes by −15 meV when squeezed and by +15 meV when stretched, so dE/d ln V is 0.74 eV and dE/dP is −68.8 meV per GPa.", "The least direct gap changes by 0 meV when squeezed and by 0 meV when stretched, so its dE/d ln V is 0.02 eV and its dE/dP is −2.1 meV per GPa.", "A slope of under 1 eV in the volume is within the method's error, so even its sign is unsure.", "The remaining notes are on the crystal's structure and ground state.", "Its volume ends 5% smaller than in the measured structure from which it began. The calculation leaves out thermal and zero-point expansion.", "In our tests on crystals of molecules, so narrow a gap in r²SCAN+rVV10 was typically 25 to 40% narrower than HSE06's, which may itself be too narrow."]}, "run_times": {"this_property": ["r²SCAN+rVV10 relaxation in a fixed cell, 11 runs (70 atoms, 80 k-points): from 44 s (1 step) to 3.4 min (9 steps) on 16 vCPUs, summing to 21 min.", "r²SCAN+rVV10 single point with band energies, 3 runs (70 atoms, 18 k-points): from 29 s to 38 s (both of those: bands at 57 k-points) on 16 vCPUs (Intel Xeon), summing to 1.7 min.", "Together these used 6.1 vCPU-hours."]}}